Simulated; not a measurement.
{"material": "BiScO₃/SrHfO₃ on PbZr₀.₅Sn₀.₅O₃(001)", "family": "junctions of perovskite oxides", "design": {"substrate": "PbZr0.5Sn0.5O3", "face": "001", "first": "BiScO3", "second": "SrHfO3"}, "junction": "BiScO₃/SrHfO₃ on PbZr₀.₅Sn₀.₅O₃(001)", "structure": "perovskite", "substrate": "PbZr₀.₅Sn₀.₅O₃", "face": "(001)", "method": {"program": "dft", "version": "0.2.0 for most permittivities and relaxations of superlattices", "settings": "PAW at 520 eV. Each layer is relaxed in r²SCAN as a strained bulk crystal. Its band edges are those of a dielectric-dependent hybrid, which is PBE0 with its share of exact exchange set once to the inverse of the layer's electronic permittivity in r²SCAN. r²SCAN adds the shifts from a finer k-mesh and from spin–orbit coupling. The potentials at the atoms of an r²SCAN superlattice line up the two layers, whose middles are held while the interfaces relax, and the barriers are the mean of its two interfaces'."}, "check_against_measurements": {"summary": "The barrier for holes was compared with five measured junctions (Schafranek et al., 2011; Treske et al., 2015; Baniecki et al., 2017; Kim et al., 2019; Hoffmann et al., 2026), which are too few for a verdict. Two of the five are photoemission values that their authors think 0.3 and 0.4 eV too small, and two more junctions were left out since laboratories disagree. Its mean error was 0.58 eV in a value, more than the measured values' mean size of 0.34 eV, and 0.43 eV in a change between two junctions, which beats predicting no change (0.73 eV) only through one of the five. Two barriers calculated as 1.1 eV were measured as 0.16 and 0.30 eV, and one calculated as −0.54 eV as 0.15 eV. HSE06, which hadn't been chosen beforehand, did better on the same five, with 0.37 eV in a value and 0.16 eV in a change. The barrier for electrons did worse than predicting no change, with a mean error of 1.2 eV on six junctions, whose values were derived from valence offsets and gaps, or from tunnelling fits that their authors call underestimates (Kim et al., 2017 and 2019; Cho et al., 2021). Alloys and the gaps are unchecked.", "properties": {"barrier for holes": {"bar": "missed, with too few cases, an error in a change of 0.43 eV, against a bar of 0.35 and 0.73 for predicting no change, and an error in a value of 0.58 eV, against a bar of 0.17", "least_change_taken_as_resolved": "0.75 eV"}}, "failed": {"barrier for electrons": "an error in a change of 0.83 eV, against a bar of 0.13 and 0.27 for predicting no change"}}, "warnings": "An alloy is one small ordered cell, the interfaces are undoped, and the atoms don't vibrate. Whether a layer could be grown, or would relax its strain, separate or take another structure, is untested. Each bulk layer keeps a centre of inversion, so a ferroelectric is calculated unpolarised. The superlattice's free planes can polarise. In five junctions with a titanate, barring their moves in the plane changed the r²SCAN line-up by up to 0.05 eV. Relaxed in the DFT code's r²SCAN, eleven alloys' lattice constants lay from 0.1% below to 0.8% above the interpolated ones, so an alloy's strains can be out by that much. Two B cations in equal amounts are in rock-salt order, whose gap may be far from a random alloy's. The layers share an AO plane at one interface and a BO₂ plane at the other, and the barriers are the mean of the two. Those planes leave no charge even where the cations' valences differ, so any electron gas is left out.", "definitions": "The barrier for electrons is the second layer's conduction edge less the first's, and that for holes is the first's valence edge less the second's. Of the four methods, the last is the result, and the only one that the check against measurements speaks of. The substrate only sets the lattice in the plane. Strain is positive under tension, against a lattice that in an alloy is interpolated linearly between calculated ones.", "barriers_from_the_first_layer_into_the_second_eV": {"r²SCAN": {"electrons": 1.055, "holes": 0.52}, "HSE06": {"electrons": 1.2, "holes": 0.82}, "dielectric-dependent hybrid": {"electrons": 1.445, "holes": 1.178}, "that hybrid with spin–orbit coupling": {"electrons": 1.905, "holes": 1.096}}, "calculated_alignment": "straddling (type I)", "layers": [{"material": "BiScO₃", "is_an_ordered_model_of_an_alloy": false, "strains_along_the_cell_vectors_in_the_plane_percent": [1.84, 1.84], "principal_strains_in_the_plane_percent": [1.84, 1.84], "strain_along_the_growth_percent": -1.68, "mean_bonds_A": {"Sc–O": 2.139}, "mean_B_O_B_angles_degrees": {"in the plane": 144.0, "across the plane": 140.6}, "electronic_permittivity_r2scan": 6.05, "share_of_exact_exchange": 0.165, "orbitals_of_the_edges_r2scan": {"valence": {"O 2p": 0.746, "Sc 3d": 0.031, "Bi 6s": 0.183, "Bi 6p": 0.031}, "conduction": {"O 2s": 0.136, "O 2p": 0.129, "Sc 3s": 0.005, "Sc 4s": 0.017, "Sc 3d": 0.182, "Bi 6p": 0.53}}, "gap_eV": {"r²SCAN": 3.196, "HSE06": 3.822, "dielectric-dependent hybrid": 3.926, "that hybrid with spin–orbit coupling": 3.432}, "structure_before_relaxing_A": {"symbols": ["O", "O", "O", "O", "O", "O", "O", "O", "O", "O", "O", "O", "Sc", "Sc", "Sc", "Sc", "Bi", "Bi", "Bi", "Bi"], "cell": [[5.802, 0.0, 0.0], [0.0, 5.802, 0.0], [0.0, 0.0, 7.969195]], "positions": [[1.30545, 1.59555, -0.199224], [4.20645, 1.30545, 0.199224], [1.59555, 4.49655, -0.199224], [4.49655, 4.20645, 0.199224], [0.290108, 0.0, 1.992299], [2.610892, 2.901, 1.992299], [1.30545, 1.59555, 4.183822], [4.20645, 1.30545, 3.785373], [1.59555, 4.49655, 4.183822], [4.49655, 4.20645, 3.785373], [-0.290108, 0.0, 5.976896], [3.191108, 2.901, 5.976896], [0.0, 0.0, 0.0], [2.901, 2.901, 0.0], [0.0, 0.0, 3.984598], [2.901, 2.901, 3.984598], [2.901, 0.0, 1.992299], [0.0, 2.901, 1.992299], [2.901, 0.0, 5.976896], [0.0, 2.901, 5.976896]]}, "structure_after_relaxing_A": {"symbols": ["O", "O", "O", "O", "O", "O", "O", "O", "O", "O", "O", "O", "Sc", "Sc", "Sc", "Sc", "Bi", "Bi", "Bi", "Bi"], "cell": [[5.802, 0.0, 0.0], [0.0, 5.802, 0.0], [0.0, 0.0, 7.921486]], "positions": [[1.08213, 1.790429, 7.480353], [3.98313, 1.110571, 0.441133], [1.81887, 4.691429, 7.480353], [4.71987, 4.011571, 0.441133], [0.682787, 0.18927, 1.980371], [2.218213, 3.09027, 1.980371], [1.08213, 1.790429, 4.401876], [3.98313, 1.110571, 3.51961], [1.81887, 4.691429, 4.401876], [4.71987, 4.011571, 3.51961], [5.119213, -0.18927, 5.941114], [3.583787, 2.71173, 5.941114], [0.0, -0.0, 0.0], [2.901, 2.901, 0.0], [-0.0, -0.0, 3.960743], [2.901, 2.901, 3.960743], [2.934306, -0.194694, 1.980371], [-0.033306, 2.706306, 1.980371], [2.867694, 0.194694, 5.941114], [0.033306, 3.095694, 5.941114]]}}, {"material": "SrHfO₃", "is_an_ordered_model_of_an_alloy": false, "strains_along_the_cell_vectors_in_the_plane_percent": [0.38, 0.38], "principal_strains_in_the_plane_percent": [0.38, 0.38], "strain_along_the_growth_percent": -0.32, "mean_bonds_A": {"Hf–O": 2.085}, "mean_B_O_B_angles_degrees": {"in the plane": 158.4, "across the plane": 156.9}, "electronic_permittivity_r2scan": 4.08, "share_of_exact_exchange": 0.245, "orbitals_of_the_edges_r2scan": {"valence": {"O 2p": 0.98, "Hf 5p": 0.008, "Hf 4f": 0.009}, "conduction": {"O 2p": 0.022, "Hf 5d": 0.978}}, "gap_eV": {"r²SCAN": 4.771, "HSE06": 5.843, "dielectric-dependent hybrid": 6.549, "that hybrid with spin–orbit coupling": 6.433}, "structure_before_relaxing_A": {"symbols": ["O", "O", "O", "O", "O", "O", "O", "O", "O", "O", "O", "O", "Hf", "Hf", "Hf", "Hf", "Sr", "Sr", "Sr", "Sr"], "cell": [[5.802, 0.0, 0.0], [0.0, 5.802, 0.0], [0.0, 0.0, 8.155389]], "positions": [[1.30545, 1.59555, -0.203889], [4.20645, 1.30545, 0.203889], [1.59555, 4.49655, -0.203889], [4.49655, 4.20645, 0.203889], [0.290095, 0.0, 2.038847], [2.610905, 2.901, 2.038847], [1.30545, 1.59555, 4.281583], [4.20645, 1.30545, 3.873806], [1.59555, 4.49655, 4.281583], [4.49655, 4.20645, 3.873806], [-0.290095, 0.0, 6.116542], [3.191095, 2.901, 6.116542], [0.0, 0.0, 0.0], [2.901, 2.901, 0.0], [0.0, 0.0, 4.077695], [2.901, 2.901, 4.077695], [2.901, 0.0, 2.038847], [0.0, 2.901, 2.038847], [2.901, 0.0, 6.116542], [0.0, 2.901, 6.116542]]}, "structure_after_relaxing_A": {"symbols": ["O", "O", "O", "O", "O", "O", "O", "O", "O", "O", "O", "O", "Hf", "Hf", "Hf", "Hf", "Sr", "Sr", "Sr", "Sr"], "cell": [[5.802, 0.0, 0.0], [0.0, 5.802, 0.0], [0.0, 0.0, 8.148039]], "positions": [[1.273413, 1.628544, 7.848146], [4.174413, 1.272456, 0.299893], [1.627587, 4.529544, 7.848146], [4.528587, 4.173456, 0.299893], [0.407735, 0.085851, 2.03701], [2.493265, 2.986851, 2.03701], [1.273413, 1.628544, 4.373912], [4.174413, 1.272456, 3.774127], [1.627587, 4.529544, 4.373912], [4.528587, 4.173456, 3.774127], [5.394265, -0.085851, 6.111029], [3.308735, 2.815149, 6.111029], [0.0, -0.0, -0.0], [2.901, 2.901, -0.0], [0.0, 0.0, 4.07402], [2.901, 2.901, 4.07402], [2.932494, -0.145696, 2.03701], [-0.031494, 2.755304, 2.03701], [2.869506, 0.145696, 6.111029], [0.031494, 3.046696, 6.111029]]}}], "superlattice": {"thicknesses_A": {"BiScO₃": 21.8, "SrHfO₃": 26.5}, "atoms_held": [1, 3, 6, 8, 11, 14, 17, 20, 23, 26, 29, 31, 34, 36, 39, 42, 45, 48, 51, 53, 56, 59, 63, 66, 70, 73, 76, 79, 82, 85, 89, 92, 95, 98, 102, 105, 108, 111, 115, 118], "structure_before_relaxing_A": {"symbols": ["O", "O", "O", "O", "O", "O", "O", "O", "O", "O", "O", "O", "O", "O", "O", "O", "O", "O", "O", "O", "O", "O", "O", "O", "O", "O", "O", "O", "O", "O", "O", "O", "O", "Sc", "Sc", "Sc", "Sc", "Sc", "Sc", "Sc", "Sc", "Sc", "Sc", "Sc", "Bi", "Bi", "Bi", "Bi", "Bi", "Bi", "Bi", "Bi", "Bi", "Bi", "Bi", "O", "O", "O", "O", "O", "O", "O", "O", "O", "O", "O", "O", "O", "O", "O", "O", "O", "O", "O", "O", "O", "O", "O", "O", "O", "O", "O", "O", "O", "O", "O", "O", "O", "O", "O", "O", "O", "O", "O", "Hf", "Hf", "Hf", "Hf", "Hf", "Hf", "Hf", "Hf", "Hf", "Hf", "Hf", "Hf", "Hf", "Sr", "Sr", "Sr", "Sr", "Sr", "Sr", "Sr", "Sr", "Sr", "Sr", "Sr", "Sr", "Sr"], "cell": [[5.802, 0.0, 0.0], [0.0, 5.802, 0.0], [0.0, 0.0, 48.265213]], "positions": [[1.08213, 1.790429, 47.82408], [1.08213, 1.790429, 7.480353], [1.08213, 1.790429, 15.401839], [3.98313, 1.110571, 8.362619], [3.98313, 1.110571, 16.284105], [1.81887, 4.691429, 47.82408], [1.81887, 4.691429, 7.480353], [1.81887, 4.691429, 15.401839], [4.71987, 4.011571, 8.362619], [4.71987, 4.011571, 16.284105], [0.682787, 0.18927, 1.980371], [0.682787, 0.18927, 9.901857], [0.682787, 0.18927, 17.823343], [2.218213, 3.09027, 1.980371], [2.218213, 3.09027, 9.901857], [2.218213, 3.09027, 17.823343], [1.08213, 1.790429, 4.401876], [1.08213, 1.790429, 12.323362], [1.08213, 1.790429, 20.244848], [3.98313, 1.110571, 3.51961], [3.98313, 1.110571, 11.441096], [3.98313, 1.110571, 19.362582], [1.81887, 4.691429, 4.401876], [1.81887, 4.691429, 12.323362], [1.81887, 4.691429, 20.244848], [4.71987, 4.011571, 3.51961], [4.71987, 4.011571, 11.441096], [4.71987, 4.011571, 19.362582], [5.119213, 5.61273, 5.941114], [5.119213, 5.61273, 13.8626], [3.583787, 2.71173, 5.941114], [3.583787, 2.71173, 13.8626], [3.583787, 2.71173, 21.784086], [0.0, -0.0, 0.0], [0.0, -0.0, 7.921486], [0.0, -0.0, 15.842972], [2.901, 2.901, 7.921486], [2.901, 2.901, 15.842972], [0.0, -0.0, 3.960743], [0.0, -0.0, 11.882229], [0.0, -0.0, 19.803715], [2.901, 2.901, 3.960743], [2.901, 2.901, 11.882229], [2.901, 2.901, 19.803715], [2.934306, 5.607306, 1.980371], [2.934306, 5.607306, 9.901857], [2.934306, 5.607306, 17.823343], [5.768694, 2.706306, 1.980371], [5.768694, 2.706306, 9.901857], [5.768694, 2.706306, 17.823343], [2.867694, 0.194694, 5.941114], [2.867694, 0.194694, 13.8626], [0.033306, 3.095694, 5.941114], [0.033306, 3.095694, 13.8626], [0.033306, 3.095694, 21.784086], [1.273413, 1.628544, 23.521203], [1.273413, 1.628544, 31.669242], [1.273413, 1.628544, 39.817281], [4.174413, 1.272456, 24.120989], [4.174413, 1.272456, 32.269028], [4.174413, 1.272456, 40.417067], [4.174413, 1.272456, 0.299893], [1.627587, 4.529544, 23.521203], [1.627587, 4.529544, 31.669242], [1.627587, 4.529544, 39.817281], [4.528587, 4.173456, 24.120989], [4.528587, 4.173456, 32.269028], [4.528587, 4.173456, 40.417067], [4.528587, 4.173456, 0.299893], [0.407735, 0.085851, 25.858106], [0.407735, 0.085851, 34.006145], [0.407735, 0.085851, 42.154184], [2.493265, 2.986851, 25.858106], [2.493265, 2.986851, 34.006145], [2.493265, 2.986851, 42.154184], [1.273413, 1.628544, 28.195008], [1.273413, 1.628544, 36.343047], [1.273413, 1.628544, 44.491086], [4.174413, 1.272456, 27.595223], [4.174413, 1.272456, 35.743262], [4.174413, 1.272456, 43.891301], [1.627587, 4.529544, 28.195008], [1.627587, 4.529544, 36.343047], [1.627587, 4.529544, 44.491086], [4.528587, 4.173456, 27.595223], [4.528587, 4.173456, 35.743262], [4.528587, 4.173456, 43.891301], [5.394265, 5.716149, 21.784086], [5.394265, 5.716149, 29.932125], [5.394265, 5.716149, 38.080164], [5.394265, 5.716149, 46.228203], [3.308735, 2.815149, 29.932125], [3.308735, 2.815149, 38.080164], [3.308735, 2.815149, 46.228203], [-0.0, 0.0, 23.821096], [-0.0, 0.0, 31.969135], [-0.0, 0.0, 40.117174], [2.901, 2.901, 23.821096], [2.901, 2.901, 31.969135], [2.901, 2.901, 40.117174], [2.901, 2.901, -0.0], [-0.0, 0.0, 27.895116], [-0.0, 0.0, 36.043155], [-0.0, 0.0, 44.191194], [2.901, 2.901, 27.895116], [2.901, 2.901, 36.043155], [2.901, 2.901, 44.191194], [2.932494, 5.656304, 25.858106], [2.932494, 5.656304, 34.006145], [2.932494, 5.656304, 42.154184], [5.770506, 2.755304, 25.858106], [5.770506, 2.755304, 34.006145], [5.770506, 2.755304, 42.154184], [2.869506, 0.145696, 21.784086], [2.869506, 0.145696, 29.932125], [2.869506, 0.145696, 38.080164], [2.869506, 0.145696, 46.228203], [0.031494, 3.046696, 29.932125], [0.031494, 3.046696, 38.080164], [0.031494, 3.046696, 46.228203]]}, "structure_after_relaxing_A": {"symbols": ["O", "O", "O", "O", "O", "O", "O", "O", "O", "O", "O", "O", "O", "O", "O", "O", "O", "O", "O", "O", "O", "O", "O", "O", "O", "O", "O", "O", "O", "O", "O", "O", "O", "Sc", "Sc", "Sc", "Sc", "Sc", "Sc", "Sc", "Sc", "Sc", "Sc", "Sc", "Bi", "Bi", "Bi", "Bi", "Bi", "Bi", "Bi", "Bi", "Bi", "Bi", "Bi", "O", "O", "O", "O", "O", "O", "O", "O", "O", "O", "O", "O", "O", "O", "O", "O", "O", "O", "O", "O", "O", "O", "O", "O", "O", "O", "O", "O", "O", "O", "O", "O", "O", "O", "O", "O", "O", "O", "O", "Hf", "Hf", "Hf", "Hf", "Hf", "Hf", "Hf", "Hf", "Hf", "Hf", "Hf", "Hf", "Hf", "Sr", "Sr", "Sr", "Sr", "Sr", "Sr", "Sr", "Sr", "Sr", "Sr", "Sr", "Sr", "Sr"], "cell": [[5.802, 0.0, 0.0], [0.0, 5.802, 0.0], [0.0, 0.0, 48.265213]], "positions": [[1.205865, 1.712448, 47.912786], [1.08213, 1.790429, 7.480353], [1.052836, 1.805802, 15.420459], [3.98313, 1.110571, 8.362619], [3.957715, 1.096606, 16.280595], [1.740677, 4.596703, 47.919859], [1.81887, 4.691429, 7.480353], [1.804233, 4.691405, 15.39463], [4.71987, 4.011571, 8.362619], [4.703525, 4.027858, 16.304884], [0.673581, 0.206501, 1.999431], [0.682787, 0.18927, 9.901857], [0.676014, 0.248614, 17.802842], [2.24981, 3.058052, 1.992668], [2.218213, 3.09027, 9.901857], [2.23581, 3.035209, 17.803614], [1.083976, 1.790911, 4.402623], [1.08213, 1.790429, 12.323362], [1.070125, 1.774421, 20.16035], [4.00211, 1.122227, 3.492432], [3.98313, 1.110571, 11.441096], [3.949235, 1.061695, 19.384448], [1.831669, 4.695214, 4.396257], [1.81887, 4.691429, 12.323362], [1.629746, 4.550989, 20.221748], [4.726821, 4.000047, 3.518413], [4.71987, 4.011571, 11.441096], [4.754532, 3.923067, 19.552139], [5.115299, 5.616284, 5.942192], [5.119213, 5.61273, 13.8626], [3.588972, 2.70556, 5.943974], [3.583787, 2.71173, 13.8626], [3.463274, 2.782097, 21.801348], [0.050678, -0.012236, -0.048023], [0.0, 0.0, 7.921486], [-0.011132, -0.019315, 15.831373], [2.901, 2.901, 7.921486], [2.918886, 2.923911, 15.843727], [0.002125, -0.00876, 3.956191], [0.0, 0.0, 11.882229], [0.016495, 0.022684, 19.816842], [2.911786, 2.909804, 3.965836], [2.901, 2.901, 11.882229], [2.844121, 2.894654, 19.824817], [2.924092, 5.639626, 1.958538], [2.934306, 5.607306, 9.901857], [2.935973, 5.655749, 17.815764], [5.750106, 2.676339, 1.959102], [5.768694, 2.706306, 9.901857], [5.845209, 2.646688, 17.840493], [2.866661, 0.194626, 5.944654], [2.867694, 0.194694, 13.8626], [0.036718, 3.088862, 5.931913], [0.033306, 3.095694, 13.8626], [-0.033859, 3.268017, 21.569572], [1.325185, 1.592305, 23.501656], [1.273413, 1.628544, 31.669242], [1.275255, 1.628161, 39.819006], [4.206365, 1.301489, 24.170775], [4.174413, 1.272456, 32.269028], [4.176124, 1.278823, 40.416494], [4.021076, 1.155117, 0.420905], [1.624324, 4.523222, 23.536689], [1.627587, 4.529544, 31.669242], [1.624553, 4.52893, 39.819745], [4.486144, 4.227002, 24.202045], [4.528587, 4.173456, 32.269028], [4.522973, 4.178852, 40.416828], [4.6516, 4.005669, 0.39259], [0.42725, 0.090119, 25.869546], [0.407735, 0.085851, 34.006145], [0.404447, 0.08776, 42.155268], [2.48414, 2.968551, 25.86514], [2.493265, 2.986851, 34.006145], [2.490967, 2.986548, 42.153234], [1.288594, 1.618994, 28.214209], [1.273413, 1.628544, 36.343047], [1.277881, 1.63203, 44.489184], [4.191004, 1.287162, 27.603938], [4.174413, 1.272456, 35.743262], [4.175087, 1.284118, 43.884949], [1.621409, 4.521488, 28.203707], [1.627587, 4.529544, 36.343047], [1.623289, 4.528135, 44.488162], [4.520718, 4.187496, 27.59896], [4.528587, 4.173456, 35.743262], [4.51904, 4.182237, 43.884098], [5.325144, 5.584104, 21.811945], [5.393013, 5.715559, 29.936704], [5.394265, 5.716149, 38.080164], [5.368887, 5.692249, 46.225362], [3.313522, 2.818051, 29.936689], [3.308735, 2.815149, 38.080164], [3.332947, 2.792878, 46.23528], [-0.002794, 0.021042, 23.851154], [0.0, 0.0, 31.969135], [-0.001178, 0.002144, 40.119338], [2.907283, 2.91406, 23.839411], [2.901, 2.901, 31.969135], [2.90068, 2.903391, 40.111604], [2.842931, 2.902622, -0.041133], [0.004742, 0.005277, 27.903084], [0.0, 0.0, 36.043155], [-0.007032, 0.011221, 44.204177], [2.902477, 2.903305, 27.900688], [2.901, 2.901, 36.043155], [2.898464, 2.910448, 44.17612], [2.941622, 5.670334, 25.872256], [2.932494, 5.656304, 34.006145], [2.928063, 5.664949, 42.146954], [5.765617, 2.776811, 25.856617], [5.770506, 2.755304, 34.006145], [5.768356, 2.761028, 42.148674], [2.848271, 0.193761, 21.840182], [2.871416, 0.144565, 29.934254], [2.869506, 0.145696, 38.080164], [2.872827, 0.174382, 46.188875], [0.032304, 3.046158, 29.932665], [0.031494, 3.046696, 38.080164], [0.02421, 3.089437, 46.198135]]}}, "run_times": ["r²SCAN relaxation of a strained layer in the DFT code, 4 runs (20 atoms): 53 to 89 s each on 16 vCPUs (Intel Xeon).", "r²SCAN bands and permittivity of a strained layer in the DFT code, 2 runs (20 atoms): 50 to 80 s each on 16 vCPUs (AMD EPYC).", "r²SCAN, HSE06, dielectric-dependent hybrid and spin–orbit levels of a strained layer in the DFT code, 2 runs (20 atoms): 173 to 202 s each on 16 vCPUs (Intel Xeon).", "r²SCAN relaxation of the superlattice (120 atoms): 363 s on 16 vCPUs (Intel Xeon)."]}